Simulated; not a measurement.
{"formula": "CsAgZrTe3", "space_group": "P2_1/m", "property": "electric field gradients and quadrupole couplings", "method": {"name": "r²SCAN+rVV10", "program": "dft", "known_error": "In our tests on 74 crystals, 83 quadrupole couplings of various elements lay typically 10% from the measured ones, and within 25% four times in five, though small ones can be far off."}, "notes": ["The gradients are for atoms at rest. Vzz is the tensor's principal value of largest size. A coupling is the size of eQVzz/h, for the isotope's tabulated quadrupole moment Q (Stone, IAEA, INDC(NDS)-0833, 2021). A site's number counts its element's sites in the structure's order.", "Spin–orbit coupling is left out, which can move the gradients at and beside Te. In our tests it moved some heavy elements' by next to nothing, and Bi's in Bi₂Se₃ by over half.", "The remaining notes are on the crystal's structure and ground state.", "The ground state's two gaps alone don't show whether spin–orbit coupling has inverted the bands.", "r²SCAN+rVV10 puts Cu's and Ag's filled d levels too high, so such a compound's gap is typically 0.6 to 1.1 eV too narrow, and can close.", "With spin–orbit coupling a gap in r²SCAN+rVV10 is usually too narrow, unless the bands are inverted, so it needn't be nearer the real one than the gap without."], "caution": "Some of these results are doubtful; see the notes after them.", "values": {"sites": {"Cs": {"Vzz_1e21_V_per_m2": -5.1, "asymmetry": 0.46, "Vzz_axis": "at 35° to its shortest bond (to Te)", "isotope": "133Cs", "quadrupole_coupling_size_MHz": 0.423, "highest_NQR_line_MHz": 0.089}, "Ag": {"Vzz_1e21_V_per_m2": 1.13, "asymmetry": 0.48}, "Zr": {"Vzz_1e21_V_per_m2": -4.74, "asymmetry": 0.13, "isotope": "91Zr", "quadrupole_coupling_size_MHz": 20.2, "highest_NQR_line_MHz": 6.03}, "Te1": {"Vzz_1e21_V_per_m2": 15.2, "asymmetry": 0.53}, "Te2": {"Vzz_1e21_V_per_m2": 17.7, "asymmetry": 0.81}, "Te3": {"Vzz_1e21_V_per_m2": -7.68, "asymmetry": 0.46}}}, "structure": {"cell": {"a": 9.547, "b": 4.256, "c": 10.951, "beta": 113.59}, "sites": [["Cs", "2e", 0.2495, 0.25, 0.2251], ["Ag", "2e", 0.4252, 0.25, 0.8988], ["Zr", "2e", 0.8034, 0.25, 0.3363], ["Te", "2e", 0.3915, 0.25, 0.6336], ["Te", "2e", 0.7501, 0.25, 0.0624], ["Te", "2e", 0.9686, 0.25, 0.6314]], "relaxed_in": "r²SCAN+rVV10", "starting_structure": "a calculated one, made by putting other elements into a structure from the Materials Project or the Crystallography Open Database and relaxing it with the learned potential PET-OMat"}, "ground_state": {"method": "r²SCAN+rVV10", "program": "dft", "energy_above_hull_meV_per_atom": 0, "magnetic_order": "none"}, "notes_on_the_results": {"notes": ["Where the asymmetry is near 1, Vzz's sign and axis say little."]}, "run_times": {"this_property": ["r²SCAN+rVV10 single point with electric field gradients (12 atoms, 120 k-points): 17 s on 16 vCPUs (Intel Xeon)."]}}